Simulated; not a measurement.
{"series": "Loss of X from Sn(OMe)X3 as a radical, in the gas", "what_changes": "the ligand X", "about": "These values are gathered from the members' own records, and the series may have further members that aren't given here. A pair of members is compared in the methods that have both. The methods disagree on it if two put it in opposite orders, each by more than any stated margin, and it's otherwise too close to tell if one is within that margin. Signs are counted likewise. A percentage is null where the mean size is within the margin. Agreement between methods doesn't show that they're right.", "quantities": [{"quantity": "the reaction's enthalpy at 298 K, in kJ/mol", "methods_and_checks": ["Single points, in Gaussian bases, on PBE0-D3(BJ) structures, with shared vibrational and spin–orbit terms. CCSD(T) is in a triple-zeta basis, with MP2's correction to quadruple zeta. A member may never have been made. The check that follows covers only the members that are marked as within it. On 36 measured main-group bond enthalpies (nearly all to H, halogens or alkyls, and none of them to Ga or In), ωB97M-V is off by a mean of 10 kJ/mol (3.1%), and passes the marks that were set beforehand."], "members": [{"member": "SnH3(OMe) (X = H)", "note": "It's within the check.", "ωB97M-V": 309.2, "PBE0-D3(BJ)": 296.7, "r²SCAN-D4": 294.9, "ωB97M(2)": 311.9, "CCSD(T)": 313.5}, {"member": "SnMe3(OMe) (X = Me)", "note": "It's within the check.", "ωB97M-V": 288.8, "PBE0-D3(BJ)": 278.3, "r²SCAN-D4": 257.3, "ωB97M(2)": 293.1, "CCSD(T)": 289.9}, {"member": "SnCl3(OMe) (X = Cl)", "note": "It's within the check.", "ωB97M-V": 352.6, "PBE0-D3(BJ)": 343.6, "r²SCAN-D4": 340.1, "ωB97M(2)": 355.5, "CCSD(T)": 350.7}], "agreement": {"margin": 4.0, "all methods": {"on_each_member's_sign": {"agree": 3, "disagree": 0}, "on_each_pair's_order": {"agree": 3, "disagree": 0}}, "PBE0-D3(BJ) against ωB97M-V": {"on_each_member's_sign": {"agree": 3, "disagree": 0}, "on_each_pair's_order": {"agree": 3, "disagree": 0}, "mean_difference": -10.7, "mean_absolute_difference_as_percent_of_the_mean_size": 3.4, "mean_absolute_difference_in_changes_between_members_as_percent_of_their_mean_size": 5.5}, "r²SCAN-D4 against ωB97M-V": {"on_each_member's_sign": {"agree": 3, "disagree": 0}, "on_each_pair's_order": {"agree": 3, "disagree": 0}, "mean_difference": -19.4, "mean_absolute_difference_as_percent_of_the_mean_size": 6.1, "mean_absolute_difference_in_changes_between_members_as_percent_of_their_mean_size": 29.8}, "ωB97M(2) against ωB97M-V": {"on_each_member's_sign": {"agree": 3, "disagree": 0}, "on_each_pair's_order": {"agree": 3, "disagree": 0}, "mean_difference": 3.3, "mean_absolute_difference_as_percent_of_the_mean_size": 1.0, "mean_absolute_difference_in_changes_between_members_as_percent_of_their_mean_size": 2.5}, "CCSD(T) against ωB97M-V": {"on_each_member's_sign": {"agree": 3, "disagree": 0}, "on_each_pair's_order": {"agree": 3, "disagree": 0}, "mean_difference": 1.17, "mean_absolute_difference_as_percent_of_the_mean_size": 0.8, "mean_absolute_difference_in_changes_between_members_as_percent_of_their_mean_size": 9.7}}}, {"quantity": "the length of the bond that breaks, in Å", "methods_and_checks": ["Relaxed in PBE0-D3(BJ), in the DFT code. On 33 measured gas-phase bond lengths, PBE0-D3(BJ) is off by a mean of 0.009 Å (0.5%), and passes the marks that were set beforehand."], "members": [{"member": "SnH3(OMe) (X = H)", "PBE0-D3(BJ)": 1.711}, {"member": "SnMe3(OMe) (X = Me)", "PBE0-D3(BJ)": 2.142}, {"member": "SnCl3(OMe) (X = Cl)", "PBE0-D3(BJ)": 2.3}]}]}